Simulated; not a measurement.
{"formula": "K2Li14Zr3O14", "space_group": "Immm", "property": "electronic permittivity and Born charges", "method": {"name": "HSE06 perturbation theory, with the ions held, on the structure from r²SCAN", "program": "dft", "known_error": "In our tests of HSE06 on 19 crystals without moments, the electronic permittivity was typically 2% from the measured one, and at worst 35% too low."}, "notes": ["The indices and the reflectance, at normal incidence, hold well below the gap and above the vibrations, and the polarisability is by Clausius and Mossotti's relation. A single permittivity is a mean over directions, and the single index and the reflectance follow from the mean electronic permittivity. The principal indices are listed lowest first, and the birefringence is their spread.", "Tensors have x along a and y in the plane of a and b, and a Born tensor is that of the atom at its site's listed position, with a row for each direction of the field. An element's sites are numbered in the structure's order.", "The structure's stability wasn't tested in HSE06.", "The remaining notes are on the crystal's structure and ground state.", "The gap in r²SCAN is typically 20 to 30% too narrow, by our tests."], "caution": "Some of these results are doubtful; see the notes after them.", "values": {"electronic_permittivity": 3.02, "refractive_index": 1.74, "principal_refractive_indices": [1.717, 1.736, 1.758], "birefringence": 0.04, "reflectance_below_the_gap": 0.073, "electronic_polarisability_Å3_per_formula_unit": 33.7, "electronic_permittivity_tensor": [[3.01, 0, 0], [0, 2.95, 0], [0, 0, 3.09]], "born_charges_e": [{"site": "K", "mean": 1.21, "tensor": [[1.09, 0, 0], [0, 1.19, 0], [0, 0, 1.36]]}, {"site": "Li1", "mean": 1.11, "tensor": [[1.13, 0, 0], [0, 1.06, 0], [0, 0, 1.13]]}, {"site": "Li2", "mean": 1.02, "tensor": [[1.14, 0, 0], [0, 1.14, -0.03], [0, -0.08, 0.78]]}, {"site": "Li3", "mean": 0.95, "tensor": [[0.96, 0.25, 0], [0.29, 0.97, -0.07], [-0.1, -0.1, 0.92]]}, {"site": "Zr1", "mean": 4.46, "tensor": [[4.48, 0, 0], [0, 3.14, 0], [0, 0, 5.76]]}, {"site": "Zr2", "mean": 4.27, "tensor": [[4.53, 0, 0], [0, 3.97, 0], [0, 0, 4.31]]}, {"site": "O1", "mean": -2.09, "tensor": [[-2.87, 0, 0], [0, -1.56, 0], [0, 0, -1.84]]}, {"site": "O2", "mean": -2.13, "tensor": [[-1.51, 0, 0], [0, -2.06, 0.21], [0, 0.31, -2.82]]}, {"site": "O3", "mean": -2.06, "tensor": [[-1.59, 0, 0], [0, -2.44, 0.68], [0, 0.8, -2.16]]}, {"site": "O4", "mean": -2.08, "tensor": [[-3.01, 0, -0.13], [0, -1.69, 0], [0.06, 0, -1.55]]}]}, "structure": {"cell": {"a": 7.25, "b": 7.773, "c": 12.468}, "sites": [["K", "4e", 0.2623, 0, 0], ["Li", "4g", 0, 0.3458, 0], ["Li", "8l", 0, 0.3581, 0.2706], ["Li", "16o", 0.2274, 0.3411, 0.1354], ["Zr", "2c", 0.5, 0.5, 0], ["Zr", "4i", 0, 0, 0.2277], ["O", "4f", 0.2121, 0.5, 0], ["O", "8l", 0, 0.1799, 0.3721], ["O", "8l", 0, 0.2093, 0.129], ["O", "8m", 0.2863, 0, 0.2453]], "relaxed_in": "r²SCAN", "starting_structure": "a measured one from the Crystallography Open Database"}, "ground_state": {"method": "r²SCAN", "program": "dft", "energy_above_hull_meV_per_atom": 0, "magnetic_order": "none"}, "notes_on_the_results": {"notes": ["Those differ slightly, which adds to the error of any difference between the runs, and can by itself fail a check.", "The field's k-mesh was a little too coarse. So HSE06's response is corrected by two thirds of the change that r²SCAN shows from that mesh to a converged one, since HSE06's electronic permittivity changed by about that share in our tests. Uncorrected, the mean electronic permittivity is 3.01."]}, "run_times": {"this_property": ["HSE06 single point (33 atoms, 8 k-points): 13 s on 16 vCPUs (Intel Xeon).", "HSE06 DFPT permittivity and Born charges with their ground state (33 atoms, 8 k-points): 11 min on 16 vCPUs (Intel Xeon).", "r²SCAN DFPT permittivity and Born charges with their ground state (33 atoms, 8 k-points): 74 s on 16 vCPUs (Intel Xeon).", "r²SCAN DFPT permittivity and Born charges with their ground state (33 atoms, 32 k-points, further k-points of its own for the field's response): 18 s on 16 vCPUs (AMD EPYC).", "Together these used 3.4 vCPU-hours."]}}